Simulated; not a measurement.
{"formula": "TmCoSn", "space_group": "Pnma", "property": "surface energy and work function", "of": {"face": "(0 0 1)", "termination": "Tm, with Sn at 1.36 Å beneath it as cut"}, "method": {"name": "r²SCAN on a slab", "program": "our DFT code", "known_error": "In our r²SCAN tests on four faces of Fe and Ni, work functions were 0.25 to 1.0 eV too low, and Fe's mean surface energy matched measurement; other magnets' are untested."}, "notes": ["The slab was started in the crystal's magnetic order, and no other was tried at the face.", "The surface stress is rough: in our test on one face of a metal, it went from 0.8 to 1.9 N/m with the mesh and the thickness.", "The moments are sizes, for each element's outermost atoms, however deep those lie. Each is within a sphere whose radius is about 0.4 of its atom's shortest bond, so a change in that bond at the face changes the value by that alone.", "The cut isn't flat, but goes round some atoms.", "The cut breaks 18.3 Tm–Co (3.09 to 3.64 Å), 18.3 Tm–Sn (3.08 to 3.24 Å), 6.1 Co–Sn (2.63 Å) and 6.1 Tm–Tm (3.64 Å) bonds per nm², for the two new faces together.", "The slab is bare and stoichiometric. A learned potential (PET-OMat) chose its cut and starting positions, from which r²SCAN relaxed it. A reconstruction may have been missed, and no other thickness was tried.", "The values leave out spin–orbit coupling.", "The remaining notes are on the crystal's structure and ground state.", "Tm is calculated as trivalent, with its 4f electrons held in the core, so their moment and levels are left out. Its PAW file is pslibrary's, regenerated with an added f projector that was set by agreement with VASP.", "r²SCAN puts the magnetic metals Cr, Fe and Co too low in energy beside many of their compounds, so one that has been made can seem unstable, most of all where that element is among its competing phases.", "The ground state's values with spin–orbit coupling are our DFT code's without it, plus the changes that VASP finds in r²SCAN, since our DFT code can't add it with our PAW files that hold 4f electrons in the core.", "r²SCAN can give a metal moments that are too large, or that the real one lacks, and can choose the wrong order."], "caution": "The crystal's structure or ground state is in some doubt; see the notes after the results.", "values": {"surface_energy_J_per_m2": 1.67, "work_function_eV": 2.45, "tensile_surface_stress_averaged_over_directions_N_per_m": 0.5, "outer_atoms_move_out_from_slab_middle_A": {"Tm": -0.3}, "moment_within_spheres_of_topmost_atoms_μB": {"Co": 1.54}, "their_moment_within_spheres_in_the_crystal_μB": {"Co": 1.54}}, "structure": {"cell": {"a": 7.197, "b": 4.545, "c": 7.403}, "sites": [["Tm", "4c", 0.0227, 0.25, 0.2146], ["Co", "4c", 0.3418, 0.25, 0.9345], ["Sn", "4c", 0.2118, 0.25, 0.6024]], "relaxed_in": "r²SCAN", "starting_structure": "a calculated one from the Materials Project", "slab": {"atoms": 24, "thickness_A": 14.8, "surface_cell": {"a": 4.55, "b": 7.2, "gamma": 90.0}}}, "ground_state": {"method": "r²SCAN", "program": "our DFT code", "energy_above_hull_meV_per_atom": 14, "magnetic_order_without_4f_moments": "antiferromagnetic"}, "notes_on_the_results": {"notes": ["The remaining notes are on the crystal's structure and ground state.", "Learned potentials relaxed some other structures of this formula and put them higher, and DFT didn't calculate them, so one may still be lower.", "A non-collinear magnetic order, of which none was calculated, is likely to be lower."]}, "run_times": {"this_property": ["The learned potential PET-OMat, first guess at the structure, which DFT may not use (12 atoms): 9 s on 4 vCPUs (AMD EPYC).", "The learned potential PET-OMat, screening and relaxations of candidate slabs, 3 runs (at most 96 atoms): from 50 s (1 face) to 4.3 min (14 faces) on 16 vCPUs (AMD EPYC), summing to 6.1 min.", "Our DFT code, r²SCAN relaxation in a fixed cell, 3 runs (24 atoms, spin-polarised, cell with vacuum): from 79 s (40 k-points, 5 steps) to 2.8 min (48 k-points, 6 steps) on 16 vCPUs (AMD EPYC), summing to 5.6 min.", "Our DFT code, r²SCAN single point, 6 runs (spin-polarised): from 58 s (12 atoms, 936 k-points) to 5.8 min (24 atoms, 96 k-points, cell with vacuum) on 16 vCPUs (AMD EPYC), summing to 14 min.", "Together these used 6.9 vCPU-hours.", "These runs were for 3 cuts of its faces together."]}}